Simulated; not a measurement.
{"formula": "Ni2PdO4", "space_group": "Cmmm", "property": "electronic permittivity and Born charges", "method": {"name": "HSE06 perturbation theory, with the ions held, on the structure from r²SCAN+U (U = 2.4 eV on Ni), in its magnetic order", "program": "dft", "known_error": "In our tests of HSE06 on 15 magnetic insulators, beside four in which it gave no value or didn't finish, the electronic permittivity was typically 6% from the measured one, and no crystal's mean error was much over 10%, except in two compounds of Eu, whose values were 20 and 51% too high."}, "notes": ["The indices and the reflectance, at normal incidence, hold well below the gap and above the vibrations, and the polarisability is by Clausius and Mossotti's relation. A single permittivity is a mean over directions, and the single index and the reflectance follow from the mean electronic permittivity. The principal indices are listed lowest first, and the birefringence is their spread.", "Tensors have x along a and y in the plane of a and b, and a Born tensor is that of the atom at its site's listed position, with a row for each direction of the field. An element's sites are numbered in the structure's order.", "The structure's stability wasn't tested in HSE06.", "The remaining notes are on the crystal's structure and ground state.", "In our tests on oxides of divalent Mn or Ni, the gap in r²SCAN with a U was mostly too narrow, by up to 1.8 eV.", "r²SCAN+U can choose the wrong magnetic order, or give one to a crystal that really has none."], "values": {"electronic_permittivity": 5.61, "refractive_index": 2.37, "principal_refractive_indices": [2.098, 2.308, 2.664], "birefringence": 0.566, "reflectance_below_the_gap": 0.165, "electronic_polarisability_Å3_per_formula_unit": 10.8, "electronic_permittivity_tensor": [[4.4, 0, 0], [0, 5.33, 0], [0, 0, 7.1]], "born_charges_e": [{"site": "Ni", "mean": 2.23, "tensor": [[2.25, -0.93, 0], [-1.17, 2.2, 0], [0, 0, 2.23]]}, {"site": "Pd", "mean": 3.17, "tensor": [[1.39, 0, 0], [0, 2.81, 0], [0, 0, 5.32]]}, {"site": "O1", "mean": -1.89, "tensor": [[-1.11, 0, 0], [0, -1.55, 0], [0, 0, -3.02]]}, {"site": "O2", "mean": -1.92, "tensor": [[-1.84, 0, 0], [0, -2.05, 0], [0, 0, -1.87]]}]}, "structure": {"cell": {"a": 5.885, "b": 8.462, "c": 2.998}, "sites": [["Ni", "4e", 0.25, 0.25, 0], ["Pd", "2c", 0.5, 0, 0.5], ["O", "4g", 0.2756, 0, 0], ["O", "4j", 0, 0.2643, 0.5]], "relaxed_in": "r²SCAN+U (U = 2.4 eV on Ni)", "starting_structure": "a calculated one from the Alexandria database"}, "ground_state": {"method": "r²SCAN+U", "program": "dft", "energy_above_hull_meV_per_atom": 13, "magnetic_order": "antiferromagnetic"}, "run_times": {"this_property": ["HSE06 single point (7 atoms, 54 k-points, spin-polarised): 15 s on 16 vCPUs (Intel Xeon).", "HSE06 DFPT permittivity and Born charges with their ground state (7 atoms, 54 k-points, further k-points of its own for the field's response, spin-polarised): 3.3 min on 16 vCPUs (Intel Xeon).", "Together these used 57 vCPU-minutes."]}}